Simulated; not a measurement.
{"formula": "LaMgAl11O19", "space_group": "P6_3mc", "property": "elastic stiffness", "method": {"name": "r²SCAN, from the stresses under strains of about 1% with the atoms relaxed, at 0 K", "program": "dft", "known_error": "In our tests of r²SCAN on semiconductors and insulators without moments, the bulk modulus was typically 6% from the measured one (167 crystals), and the shear modulus 4%, mostly too high (57)."}, "notes": ["The constants are the independent ones, in Voigt's notation, with x along a and y in the plane of a and b.", "The first three moduli are a polycrystal's, as Hill's means of Reuss's and Voigt's bounds, and they give the sound speeds and the Debye temperature. The hydrostatic bulk modulus is a single crystal's, in the limit of zero pressure. The minimum conductivity is Cahill's estimate of what vibrations alone would carry in the same solid fully disordered, at high temperature, and isn't the crystal's.", "An elastically stable crystal can still have unstable vibrations.", "The remaining notes are on the crystal's structure and ground state.", "The gap in r²SCAN is typically 20 to 30% too narrow, by our tests."], "structure": {"cell": {"a": 5.587, "c": 22.082}, "sites": [["La", "2b", "1/3", "2/3", 0.0005], ["Mg", "2b", "1/3", "2/3", 0.2759], ["Al", "2a", 0, 0, 0.252], ["Al", "2a", 0, 0, 0.4859], ["Al", "2b", "1/3", "2/3", 0.4374], ["Al", "2b", "1/3", "2/3", 0.5585], ["Al", "2b", "1/3", "2/3", 0.7233], ["Al", "6c", 0.1668, 0.8332, 0.8561], ["Al", "6c", 0.1685, 0.8315, 0.1411], ["O", "2a", 0, 0, 0.1037], ["O", "2a", 0, 0, 0.4026], ["O", "2b", "1/3", "2/3", 0.1871], ["O", "2b", "1/3", "2/3", 0.8051], ["O", "6c", 0.148, 0.852, 0.3054], ["O", "6c", 0.1566, 0.8434, 0.6983], ["O", "6c", 0.1805, 0.8195, 0.4981], ["O", "6c", 0.4935, 0.5065, 0.9002], ["O", "6c", 0.4963, 0.5037, 0.0972]], "relaxed_in": "r²SCAN", "starting_structure": "a calculated one from the Materials Project"}, "values": {"bulk_modulus_GPa": 207, "shear_modulus_GPa": 120, "young_modulus_GPa": 301, "poisson_ratio": 0.26, "elastically_stable": true, "elastic_constants_GPa": {"C11": 413, "C12": 165, "C13": 103, "C33": 322, "C44": 110}, "density_g_per_cm3": 4.25, "hydrostatic_bulk_modulus_GPa": 203, "bulk_modulus_bounds_GPa": [203, 210], "shear_modulus_bounds_GPa": [119, 121], "universal_anisotropy_index": 0.09, "bulk_over_shear_modulus": 1.73, "young_moduli_along_x_y_z_GPa": [334, 334, 285], "linear_compressibilities_along_x_y_z_per_TPa": [1.33, 1.33, 2.26], "longitudinal_sound_speed_km_per_s": 9.29, "transverse_sound_speed_km_per_s": 5.31, "mean_sound_speed_km_per_s": 5.9, "debye_temperature_K": 834, "minimum_lattice_thermal_conductivity_W_per_m_K": 2.5}, "measured": ["Measured on LaMgAl11O19 (magnetoplumbite, P63/mmc): Young's modulus 304 GPa.", "Measured on LaMgAl11O19 (hexagonal, P63/mmc): density 4.18 g/cm³ (single crystal)."], "ground_state": {"method": "r²SCAN", "program": "dft", "energy_above_hull_meV_per_atom": 0, "magnetic_order": "none"}, "run_times": {"this_property": ["r²SCAN relaxation in a fixed cell for the elastic constants, 5 runs (64 atoms, 54 k-points): from 23 s (3 steps) to 2.6 min (6 steps) on 16 vCPUs, summing to 6.6 min."]}}